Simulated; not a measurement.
{"formula": "La2Pd4GaSn", "space_group": "P-3m1", "property": "plasma frequency and Fermi velocity", "method": {"name": "r²SCAN", "program": "The DFT code and BoltzTraP2 26.3.1", "known_error": "In our tests on 28 metals, its plasma frequencies missed the measured ones by 13% in the median and were mostly too high, most of all in the magnets Fe and FeSn, at 1.7 and 2.6 times the measured."}, "notes": ["BoltzTraP2 interpolated the bands from 1100 irreducible k-points. The sums over the Fermi surface are at 300 K, without spin–orbit coupling. The plasma frequency is Drude's, unscreened. All electrons are taken to have one mean free path λ, which isn't calculated. Correlations that make electrons heavier are left out."], "structure": {"cell": {"a": 4.553, "c": 9.538}, "sites": [["La", "2d", "1/3", "2/3", 0.2459], ["Pd", "2d", "1/3", "2/3", 0.5778], ["Pd", "2d", "1/3", "2/3", 0.9342], ["Ga", "1a", 0, 0, 0], ["Sn", "1b", 0, 0, 0.5]], "relaxed_in": "r²SCAN", "starting_structure": "a calculated one from the Open Quantum Materials Database"}, "values": {"plasma_frequency_eV": 4.61, "rms_fermi_velocity_1e5_m_per_s": 5.58, "resistivity_times_mean_free_path_1e-16_ohm_m2": 14.1, "lowest_plasma_frequency_eV": 2.67, "highest_plasma_frequency_eV": 5.32, "resistivity_times_mean_free_path_along_best_axis_1e-16_ohm_m2": 11.0, "resistivity_times_mean_free_path_along_worst_axis_1e-16_ohm_m2": 31.3}, "ground_state": {"method": "r²SCAN", "program": "dft", "energy_above_hull_meV_per_atom": 48, "magnetic_order": "none"}, "notes_on_the_results": {"notes": ["The plasma frequency is 5.32 eV in the ab plane and 2.67 along c, with a root mean square of 4.61. On their own k-mesh, these sums have 0.56 states per eV and atom at the Fermi level.", "The resistivity times λ is 11.0 × 10⁻¹⁶ Ω m² in the ab plane and 31.3 along c, with a harmonic mean of 14.1."]}, "run_times": {"this_property": ["r²SCAN single point with band energies (8 atoms, 300 k-points, bands at 58 k-points): 19 s on 4 vCPUs (AMD EPYC).", "r²SCAN single point with band energies, 6 runs (8 atoms, 300 k-points): from 10 s (bands at 165 k-points) to 28 s (bands at 1,100 k-points) on 16 vCPUs (AMD EPYC), summing to 1.7 min.", "BoltzTraP2, band interpolation and Boltzmann transport, 4 runs (8 atoms, 6 bands): from 5 s (58 irreducible k-points) to 12 s (1,100 irreducible k-points) on 4 vCPUs (AMD EPYC), summing to 32 s.", "Together these used 31 vCPU-minutes."]}}